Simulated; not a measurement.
{"formula": "Ra2MnMoO6", "space_group": "Fm-3m", "property": "magnetic ground state among collinear orders", "method": {"name": "r²SCAN+U (U = 1.7 eV on Mn and 2.7 eV on Mo)", "program": "dft", "known_error": "On oxides and halides with a U in our tests, it told rightly whether a magnet has a net moment or is an antiferromagnet in 158 of 184, missed measured ordered moments by 0.3 μB on average, and gave an order to 10 of 11 that really have none."}, "notes": ["The moments are spins alone, and a site's is that within a sphere whose radius is about 0.4 of its atom's shortest bond.", "The values with spin–orbit coupling rest on a further run, with no atom moved and the spins started along c. All the others leave it out.", "Nearly all the compounds of Ra from which the hull is built are copies of like elements' compounds, so a missing competing phase is likelier than usual.", "In our tests on oxides of divalent Mn or Ni, the gap in r²SCAN with a U was mostly too narrow, by up to 1.8 eV."], "caution": "Some of these results are doubtful; see the notes after them.", "structure": {"cell": {"a": 8.315}, "sites": [["Ra", "8c", 0.25, 0.25, 0.25], ["Mn", "4a", 0, 0, 0], ["Mo", "4b", 0.5, 0.5, 0.5], ["O", "24e", 0.2674, 0, 0]], "relaxed_in": "r²SCAN+U (U = 1.7 eV on Mn and 2.7 eV on Mo)", "starting_structure": "a guess, made by putting other elements into another crystal's structure, with its cell estimated from like compounds, by learned potentials and a fit to DFT's volumes"}, "values": {"magnetic_order": "antiferromagnetic", "kind_of_order_is_decided_in_this_method": true, "net_moment_μB_per_formula_unit": 0.0, "site_moments_μB": {"Mn": [4.28, -4.28]}, "with_spin_orbit": {"sizes_of_spin_moments_μB": {"Mn": 4.27}}, "without_it_on_the_same_k_points": {"sizes_of_spin_moments_μB": {"Mn": 4.28}}, "list_of_orders": [{"order": "the ground state's order (spins opposed in half of the Mn–Mn pairs at 5.88 Å)", "energy_meV_per_magnetic_atom": -8.5}, {"order": "spins opposed in 2/3 of the Mn–Mn pairs at 5.88 Å", "energy_meV_per_magnetic_atom": -6.2}, {"order": "parallel spins", "energy_meV_per_magnetic_atom": 0}]}, "ground_state": {"method": "r²SCAN+U", "program": "dft", "energy_above_hull_meV_per_atom": 0}, "notes_on_the_results": {"notes": ["By their coarse meshes of k-points, the list's energies can be several meV off.", "Spins are opposed in half of the Mn–Mn pairs at 5.88 Å and in all at 8.32 Å. The spins form alternating (111) layers, 4.8 Å apart.", "This is the lowest state found from three collinear starts. The list's distances and energies, per Mn, are from rougher runs with fewer k-points, on the structure relaxed from parallel spins. With the full k-points, and relaxed only where that promised a gain, this state lies 8.5 meV per Mn below parallel spins. Relaxing this order promised next to no gain, so its structure is the one to which the parallel start relaxed."]}}